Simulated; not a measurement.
{"title": "A matched pair for the selective deposition of Mo: MoCl₅, with no inhibitor, on Mo(110) and on Si₃N₄", "precursor": "MoCl₅ [molybdenum pentachloride]", "co-reactant": "H₂ [hydrogen]", "series": ["Selective deposition: each precursor, with no inhibitor, on two surfaces. The first is bare Mo(110), and the second is amorphous Si₃N₄ with 4.3 NH₂ and 4.3 NH per nm²", "Selective deposition: MoCl₅ [molybdenum pentachloride], with no inhibitor, on two surfaces. The first is bare Mo(110), and the second is each member in turn"], "method": "Plane-wave PAW DFT, on periodic slabs. Learned potentials quenched any glass and proposed the poses and paths, and r²SCAN+rVV10 refined the lowest, so it gives the structures, bond lengths and charges. The other functionals' energies are single points on those structures, with hybrids only where the slab has a gap. A lower pose or path may exist, and only a few sorts of first reaction were searched.", "known_errors": "Such calculations failed our test of whether they predict a measured selectivity. A kinetic rule, which we fixed beforehand, turned their energies into a call of growth on one surface, on the other, or with no selectivity. It was right for 22 of 50 published cases (44%), where always saying “no selectivity” is right for 25. Of the 25 selective cases it got 6 and had 3 backwards, and it called 9 of the other 25 selective. Where all the functionals agreed it was right for 19 of 38. On 24 further cases it got 11, as does that same guess. This tests the slabs, the energies and that rule together, and says nothing of any one energy's accuracy. The simpler comparisons of rates that are given here weren't tested themselves, and neither they nor the methods' agreement should be read as a forecast of whether or where a film grows. Each surface is one small, ideal patch, which is taken to stay as it is. A rate is that of the most reactive site that was found, however scarce, so a face with few such sites can seem as reactive as one with many. Steps, grain boundaries, dirt, later reactions, the precursor's decomposition in the gas and the growth of nuclei are left out, so a ratio of first steps' rates isn't a film's selectivity. This method's transition states missed our check against measurements: r²SCAN+rVV10 put 18 of 19, mostly of small molecules on silicon and metals, lower against the gas than experiments do, and was off by 0.38 eV on average (76% of their mean size, or 3.7 decades in a rate at 250 °C), and rev-vdW-DF2 by 0.30 eV (59%). A second check judged r²SCAN+rVV10's mean errors by pass marks that we fixed beforehand. Its measurements are mostly of small molecules, and its desorptions mostly of weakly bound ones, near 200 K. The 55 free-energy barriers to desorption from metals were 22% off, mostly too high, which passes, but is no better than guessing one value for all (rev-vdW-DF2 was 30% off, mostly too low, and misses). Without Au and Ag r²SCAN+rVV10's error is 32%, which would miss. The 31 on bare oxides and graphite were 18% off, which passes (rev-vdW-DF2 was 29% off, and misses). The 20 prefactors of desorption were 1.5 decades off, mostly too high, which only just passes, but is no better than guessing one value for all. The 16 free-energy barriers to a first reaction on metals were 26% off, mostly too low, which misses (rev-vdW-DF2 was 26% off, mostly too low, and misses). The 14 free-energy barriers to a layer's decomposition on metals were 51% off, mostly too high, which misses, and is no better than guessing one value for all (rev-vdW-DF2 was 50% off, and misses). The worst was four times too high, in a perfect layer that left its fragments no free site, and 3 more layers gave no value. The 10 chances that a precursor reacts at a collision were 4.2 decades off, too high in 8, which misses, and is no better than guessing one value for all (rev-vdW-DF2 was 4.0 decades off, too high in 8, and misses). About half of those references are our estimates from the dose that saturates a face, whereas the calculation is for its best site. The 12 chances that H₂ or CH₄ reacts at a collision with a metal were 1.6 decades off, too high in 12, which passes (rev-vdW-DF2 was 1.0 decades off, too high in 10, and passes). The 43 full layers' densities were 27% off, which misses. On metals the outcome was right for 42 of 43 molecules that react on heating, and 18 of 27 that leave whole, which misses. Another 5 of its slowest cases hadn't ended. No rate was checked for a precursor of Mo, Ru or Hf, on a native oxide, or for any precursor on a layer. The Si₃N₄ slab isn't in its lowest form. The values here count from the slab as it was prepared, unless they say otherwise.", "definitions": "Energies are electronic ones, in eV, with no zero-point term. A binding energy, a top and a reaction energy count from the surface and the molecule apart, and are negative where they lie lower. A reaction's top is its highest saddle, or what stands in for one, and its products may lie higher still. Its barrier is that top above the whole molecule's bound state, as it's given. No barrier was searched between that state and the gas or a path's start, so the desorption barrier is taken as the binding's size. A reaction's values are those of the site where its path was followed, and its product may lie lower at another. A table of the fastest reaction's rates takes each method's own fastest at each temperature. A star marks what is bound to the surface, and ·H a molecule or ligand that has taken up a hydrogen.", "rates": {"about": "Rates are by transition-state theory, from each named method's energies on r²SCAN+rVV10's structures, with a value for each temperature. The spread is the range of the methods' logarithms. rev-vdW-DF2 and optB88-vdW are close kin, so their agreement shows little. Gases are ideal, with their translation, rigid rotation, symmetry number and spin. Calculated vibrations are r²SCAN+rVV10's harmonic ones, of the whole molecule and of the surface's light atoms that it engages. A small imaginary one counts as real, and any under 50 cm⁻¹ is raised to that. Estimated vibrations come from a rule of ours, which turns a gas's rigid motions into soft vibrations and is fitted to calculated ones, so their prefactors are only typical ones. On 919 calculated states, most of them outside that fit, it misses the free energy's thermal part by 12% on average (about 13-fold in a rate at 280 °C), and by far more with bulky ligands, so it's shifted to match a like calculated state where there is one. Every site is taken to cover 0.2 nm², to match the calculated one, to ignore its neighbours and to trap each molecule that strikes it while it's empty. Desorption follows from that by detailed balance. “At once” marks a constant over kT/h, about 10¹³ s⁻¹, where this theory fails and no spread is given. A reaction's rate is how fast an unreacted site is converted for good, if that were its only reaction. A product can fall back until its by-product leaves, or until a further step uses it up, which is assumed to take a second. Only the time that a site spends unreacted is counted, so a rate can exceed that step's. A reaction with no barrier, whose product lies below the bound molecule, is taken straight from the gas, with no wait as that molecule, so its rate is an upper limit. An H atom that splits off an arriving molecule on a metal is assumed not to return. The rate includes the wait for a molecule, so it can't exceed the collisions, and methods that all reach that limit may still differ on the barrier. Tunnelling, other conformers and a weakly bound molecule's free gliding are left out, so the spread isn't the whole error. These are single steps on an ideal face, and not rates of growth.", "celsius": [250, 400, 550], "pressures_Pa": {"co-reactant": 100}}, "surfaces": {"Mo(110)": {"is": "bare Mo(110)", "work_function_eV": {"r²SCAN+rVV10": 4.74}}, "Si₃N₄": {"is": "amorphous Si₃N₄ with 4.3 NH₂ and 4.3 NH per nm²", "note": "This is one patch of 1.2 nm² of one glass, whose sites differ from each other and from other patches'. Its top has tetrahedra that share an edge, which may be unusually reactive.", "slab's_band_edges_from_the_vacuum_eV": {"r²SCAN+rVV10": {"highest_filled": -4.53, "lowest_empty": -0.76}, "HSE06-D3(BJ)": {"highest_filled": -5.15, "lowest_empty": -0.75}}}}, "precursor_on_the_clean_surfaces": {"Mo(110)": {"cell": "1.12 nm², 64 atoms before the gas, 3×3 k-points and 510 eV", "doubts": ["Some of these results are doubtful; see the notes after them."], "whole_molecule": {"held_by": "4 bonds between its Mo and the face's Mo and 8 bonds between its Cl and the face's Mo", "shortest_distances_Å": {"its Mo to the face's Mo": 2.58, "its Cl to the face's Mo": 2.41}, "its_most_stretched_bond": "Mo–Cl, by 16%", "bader_charge_of_the_bound_molecule_e": -1.8, "binding_energy_eV": {"r²SCAN+rVV10": -6.78, "rev-vdW-DF2": -6.31, "optB88-vdW": -6.23, "spread": "0.55 eV (8%)"}, "vibrations": "calculated", "desorption": {"log10_prefactor_per_second_at_400_C": 17.4, "log10_rate_constant_per_second": {"r²SCAN+rVV10": [-46.6, -32.3, -23.3], "rev-vdW-DF2": [-42.0, -28.8, -20.4], "optB88-vdW": [-41.3, -28.2, -19.9], "spread": [5.3, 4.1, 3.4]}}}, "fastest_reaction_by_r²SCAN+rVV10_at_400_C": {"equation": "MoCl₅ → MoCl₄* + Cl*", "doubts": ["Some of these results are doubtful; see the notes after them."], "sort": "scission of its Mo–Cl bond", "bader_charge_of_the_gas's_atoms_at_its_end_e": -2.19, "reaction_energy_eV": {"r²SCAN+rVV10": -7.56, "rev-vdW-DF2": -6.98, "optB88-vdW": -6.85, "spread": "0.71 eV (9%)"}, "vibrations": "calculated", "notes_on_the_results": {"doubts": ["No barrier was found on the path to its product, so its rate is an upper limit."]}}, "notes_on_the_results": {"doubts": ["The search for poses also met a reacted state (MoCl₅ → MoCl₃* + Cl* + Cl*) at about -7.7 eV in r²SCAN+rVV10, below the bound molecule and every product on the surface that is given. No path to it is given, so the molecule may be held more firmly than these values and rates suggest."]}}, "Si₃N₄": {"cell": "1.16 nm², 105 atoms before the gas, 1×1 k-points and 510 eV", "doubts": ["Some of these results are doubtful; see the notes after them."], "whole_molecule": {"held_by": "1 bond between its Mo and the face's N and 2 hydrogen bonds between its Cl and the face's H", "shortest_distances_Å": {"its Mo to the face's N": 1.88, "its Cl to the face's H": 2.08}, "its_most_stretched_bond": "Mo–Cl, by 10%", "bader_charge_of_the_bound_molecule_e": -0.68, "binding_energy_eV": {"r²SCAN+rVV10": -2.49, "rev-vdW-DF2": -2.27, "optB88-vdW": -2.47, "HSE06-D3(BJ)": -2.83, "spread": "0.56 eV (22%)"}, "vibrations": "calculated", "desorption": {"log10_prefactor_per_second_at_400_C": 18.3, "log10_rate_constant_per_second": {"r²SCAN+rVV10": [-4.3, 0.8, 3.9], "rev-vdW-DF2": [-2.2, 2.4, 5.2], "optB88-vdW": [-4.1, 0.9, 4.1], "HSE06-D3(BJ)": [-7.5, -1.8, 1.9], "spread": [5.3, 4.2, 3.3]}}}, "fastest_reaction_by_r²SCAN+rVV10_at_400_C": {"equation": "N–H* + MoCl₅ → N–MoCl₄* + HCl", "sort": "exchange of its Cl with the face's N–H", "lengths_at_its_top_Å": {"N–H, parting": 3.25, "Mo–Cl, parting": 3.53, "Mo–N, forming": 1.92}, "vibrations": "calculated", "log10_prefactor_per_second_at_400_C": 12.4, "notes_on_the_results": {"doubts": ["At its path's end the HCl has given its proton to another atom, so its desorption energy includes its forming again."]}}, "other_reactions": [{"equation": "MoCl₅ → MoCl₅*, with new covalent bonds", "r²SCAN+rVV10": {"reaction_energy_eV": -1.59}, "notes_on_the_results": {"doubts": ["At 400 °C its product mostly falls back."]}}], "notes_on_the_results": {"doubts": ["One of the face's protons moved to, or well towards, another atom under the bound molecule. The binding includes that, and no barrier to it was searched for."]}}}, "co_reactant_on_the_clean_surface": {"Mo(110)": {"cell": "1.12 nm², 64 atoms before the gas, 3×3 k-points and 510 eV", "whole_molecule": {"held_by": "2 bonds between its H and the face's Mo", "shortest_distances_Å": {"its H to the face's Mo": 1.88}, "its_most_stretched_bond": "H–H, by 17%", "bader_charge_of_the_bound_molecule_e": -0.17, "binding_energy_eV": {"r²SCAN+rVV10": -0.5, "rev-vdW-DF2": -0.4, "optB88-vdW": -0.35, "spread": "0.15 eV (30%)"}, "vibrations": "calculated", "desorption": {"log10_prefactor_per_second_at_400_C": 14.4, "log10_rate_constant_per_second": {"r²SCAN+rVV10": [10.2, 11.2, 11.7], "rev-vdW-DF2": [11.1, 11.9, 12.3], "optB88-vdW": [11.6, 12.3, 12.6], "spread": [1.1, 0.9]}}}, "fastest_reaction_by_r²SCAN+rVV10_at_400_C": {"equation": "H₂ → H* + H*", "doubts": ["Some of these results are doubtful; see the notes after them."], "sort": "scission of its H–H bond", "lengths_at_its_top_Å": {"H–H, parting": 1.06}, "bader_charge_of_the_gas's_atoms_at_its_end_e": -0.98, "barrier_eV": {"r²SCAN+rVV10": 0.05, "rev-vdW-DF2": 0.07, "optB88-vdW": 0.08, "spread": "0.03 eV"}, "top_eV": {"r²SCAN+rVV10": -0.45, "rev-vdW-DF2": -0.34, "optB88-vdW": -0.27, "spread": "0.18 eV (40%)"}, "reaction_energy_eV": {"r²SCAN+rVV10": -1.62, "rev-vdW-DF2": -1.41, "optB88-vdW": -1.33, "spread": "0.29 eV (18%)"}, "vibrations": "calculated", "log10_prefactor_per_second_at_400_C": 13.0, "notes_on_the_results": {"doubts": ["By r²SCAN+rVV10 at 400 °C its H could return within a second, so its rate holds only if that H is carried off."]}}, "log10_rate_of_the_fastest_reaction_per_site_per_second": {"r²SCAN+rVV10": [6.2, 6.2, 6.1], "rev-vdW-DF2": [6.2, 6.1, 6.0], "optB88-vdW": [6.2, 6.0, 5.9], "spread": [0.0, 0.2, 0.2]}}}, "co_reactant_on_what_the_precursor_leaves_at_250_C": {"Si₃N₄": {"cell": "1.16 nm², 109 atoms before the gas, 1×1 k-points and 510 eV", "whole_molecule": {"held_by": "no bond or hydrogen bond, going by distances", "shortest_distances_Å": {"its H to the face's Si": 3.28}, "bader_charge_of_the_bound_molecule_e": 0.0, "binding_energy_eV": {"r²SCAN+rVV10": -0.08, "rev-vdW-DF2": -0.08, "optB88-vdW": -0.11, "HSE06-D3(BJ)": -0.1, "spread": "0.03 eV"}, "vibrations": "calculated", "desorption": {"log10_prefactor_per_second_at_400_C": 12.3, "log10_rate_constant_per_second": {"r²SCAN+rVV10": [12.7, 12.6, 12.6], "rev-vdW-DF2": [12.7, 12.6, 12.6], "optB88-vdW": [12.4, 12.4, 12.4], "HSE06-D3(BJ)": [12.5, 12.5, 12.4], "spread": [0.3, 0.2, 0.2]}}}, "fastest_reaction_by_r²SCAN+rVV10_at_400_C": {"equation": "MoCl₄* + H₂ → MoHCl₃* + HCl", "sort": "transfer of its hydrogen to the fragment's Cl", "lengths_at_its_top_Å": {"H–H, parting": 1.75, "Mo–Cl, parting": 3.37, "Mo–H, forming": 1.72}, "barrier_eV": {"r²SCAN+rVV10": 0.92, "rev-vdW-DF2": 0.91, "optB88-vdW": 0.97, "HSE06-D3(BJ)": 0.92, "spread": "0.06 eV (7%)"}, "top_eV": {"rev-vdW-DF2": 0.83, "optB88-vdW": 0.86, "HSE06-D3(BJ)": 0.83}, "reaction_energy_with_the_by_product_in_the_gas_eV": {"r²SCAN+rVV10": 0.94, "rev-vdW-DF2": 0.95, "optB88-vdW": 1.07, "HSE06-D3(BJ)": 0.8, "spread": "0.27 eV (29%)"}, "the_same_with_the_product_settled_to_a_lower_form_which_the_rates_do_not_use_eV": {"r²SCAN+rVV10": 0.68, "rev-vdW-DF2": 0.7, "optB88-vdW": 0.82, "HSE06-D3(BJ)": 0.48, "spread": "0.34 eV (50%)"}, "desorption_barrier_of_the_by_product_eV": {"r²SCAN+rVV10": 0.44, "rev-vdW-DF2": 0.34}, "vibrations": "calculated", "log10_prefactor_per_second_at_400_C": 9.4, "notes_on_the_results": {"doubts": ["At its path's end the HCl has given its proton to another atom, so its desorption energy includes its forming again."]}}, "log10_rate_of_the_fastest_reaction_per_site_per_second": {"r²SCAN+rVV10": [-6.5, -4.4, -3.0], "rev-vdW-DF2": [-6.4, -4.3, -3.0], "optB88-vdW": [-6.7, -4.5, -3.1], "HSE06-D3(BJ)": [-6.3, -4.3, -2.9], "spread": [0.2, 0.2]}}}, "comparison": {"about": "These are calculated steps on ideal slabs, and no forecast of whether or where a film grows, even where the methods agree. A rule that we built on such steps called 22 of 50 published cases of selective deposition rightly (44%), where always saying “no selectivity” gets 25. What follows comes from the same states as the rates above. The precursor's uptake is how often an empty site gains it for at least a second. Where the bound molecule stays that long, every collision is assumed to count, less any that a calculated saddle before that state turns back. Otherwise it's the collisions times the chance of its likeliest reaction that leaves its central atom there. It has a range where a product can fall back or carry that atom off, or where the whole molecule, if it ignored its neighbours, would fill most sites but leaves within a second, as the further step that uses that state up takes a second or no time. Where r²SCAN+rVV10 has a by-product leave within that second, its calculated exit is the further step, and gives no range.", "log10_of_the_precursor's_uptake_on_Mo(110)_over_that_on_Si₃N₄": {"r²SCAN+rVV10": [0.0, 0.1, 0.5], "rev-vdW-DF2": [0.0, 0.5, "0.4 to 1.4"], "optB88-vdW": [0.0, 0.0]}, "at_400_C": "By r²SCAN+rVV10, on Mo(110) the precursor binds by 6.8 eV and stays, and is assumed to be taken up at every collision, which is an upper limit, as any barrier on its way in is left out. On Si₃N₄ the precursor is taken up by reacting (N–H* + MoCl₅ → N–MoCl₄* + HCl), at about 10^4 s⁻¹. On Si₃N₄ that uptake is an empty site's, but most sites hold the whole molecule, and so react at about 10^2 s⁻¹. Its calculated uptake is within tenfold on the two by all 3 methods. It's over 1 s⁻¹ on both by all 3 methods."}, "run_times": {"about": "Measured hours of all the calculations that this pair draws on, most of which other records share. A card is a GPU.", "programs": ["dft", "dft", "PET-MAD-S 1.6.0", "simple-dftd3 1.7"], "r²SCAN+rVV10": {"core_hours": 316.39}, "rev-vdW-DF2": {"core_hours": 15.81}, "optB88-vdW": {"core_hours": 15.56}, "HSE06-D3(BJ)": {"core_hours": 1.09, "card_hours": 0.09}, "ωB97M-V": {"core_hours": 3.17}, "searches, and other runs": {"core_hours": 66.93, "card_hours": 0.09}}}